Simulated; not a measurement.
{"formula": "CuUO4", "space_group": "P2_1/c", "property": "electronic permittivity and Born charges", "method": {"name": "HSE06 perturbation theory, with the ions held, on the structure from r²SCAN, in its magnetic order and averaged over that order's domains", "program": "dft", "known_error": "In our tests of HSE06 on 15 magnetic insulators, beside four in which it gave no value or didn't finish, the electronic permittivity was typically 6% from the measured one, and no crystal's mean error was much over 10%, except in two compounds of Eu, whose values were 20 and 51% too high."}, "notes": ["The indices and the reflectance, at normal incidence, hold well below the gap and above the vibrations, and the polarisability is by Clausius and Mossotti's relation. A single permittivity is a mean over directions, and the single index and the reflectance follow from the mean electronic permittivity. The principal indices are listed lowest first, and the birefringence is their spread.", "Tensors have x along a and y in the plane of a and b, and a Born tensor is that of the atom at its site's listed position, with a row for each direction of the field. An element's sites are numbered in the structure's order.", "The structure's stability wasn't tested in HSE06.", "The values leave out spin–orbit coupling.", "The remaining notes are on the crystal's structure and ground state.", "r²SCAN can choose the wrong magnetic order, or give one to a crystal that really has none."], "caution": "Some of these results are doubtful; see the notes after them.", "structure": {"cell": {"a": 5.454, "b": 4.976, "c": 6.232, "beta": 111.58}, "sites": [["Cu", "2a", 0, 0, 0], ["U", "2d", 0.5, 0, 0.5], ["O", "4e", 0.1871, 0.2067, 0.4242], ["O", "4e", 0.3302, 0.6813, 0.6603]], "relaxed_in": "r²SCAN", "starting_structure": "a calculated one from the Materials Project"}, "values": {"electronic_permittivity": 4.66, "refractive_index": 2.16, "principal_refractive_indices": [2.117, 2.166, 2.194], "birefringence": 0.077, "reflectance_below_the_gap": 0.135, "electronic_polarisability_Å3_per_formula_unit": 10.3, "electronic_permittivity_tensor": [[4.71, 0, 0.15], [0, 4.69, 0], [0.15, 0, 4.58]], "born_charges_e": [{"site": "Cu", "mean": 2.3, "tensor": [[2.84, 0.67, 0.43], [0.38, 2.26, -0.64], [0.65, -0.33, 1.79]]}, {"site": "U", "mean": 6.45, "tensor": [[6.0, -0.38, -0.16], [-0.29, 6.57, -0.07], [-0.35, -0.54, 6.79]]}, {"site": "O1", "mean": -1.93, "tensor": [[-2.66, 1.47, -0.34], [1.48, -1.98, 0.1], [-0.37, 0.17, -1.13]]}, {"site": "O2", "mean": -2.45, "tensor": [[-1.76, -0.84, 0.2], [-0.89, -2.43, 1.27], [0.22, 1.28, -3.16]]}]}, "ground_state": {"method": "r²SCAN", "program": "dft", "energy_above_hull_meV_per_atom": 9, "magnetic_order": "antiferromagnetic"}, "notes_on_the_results": {"notes": ["Where the gap without exact exchange is narrow or closed, as it is here, HSE06's electronic permittivity can be far off.", "The remaining notes are on the crystal's structure and ground state.", "Without a U, the gap in r²SCAN of a compound with moments on an open d shell can be several times too narrow."]}, "run_times": {"this_property": ["HSE06 single point (24 atoms, 32 k-points, spin-polarised): 9.6 min on 16 vCPUs (AMD EPYC).", "HSE06 DFPT permittivity and Born charges with their ground state (24 atoms, 32 k-points, spin-polarised): 32 min on 32 vCPUs (AMD EPYC).", "Together these used 20 vCPU-hours."]}}